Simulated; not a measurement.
{"formula": "In2TeO6", "space_group": "P321", "property": "dielectric response", "method": {"name": "r²SCAN perturbation theory, at 0 K", "program": "dft", "known_error": "In our tests against measurements, in r²SCAN, electronic permittivities of main-group and closed-shell compounds were typically 4% too high (65 crystals), and static ones under 20 were 4% off (85, mostly measured at room temperature)."}, "notes": ["The indices and the reflectance, at normal incidence, hold well below the gap and above the vibrations, and the polarisability is by Clausius and Mossotti's relation. A single permittivity is a mean over directions, and the single index and the reflectance follow from the mean electronic permittivity. The principal indices are listed lowest first, and the birefringence is their spread.", "Tensors have x along a and y in the plane of a and b, and a Born tensor is that of the atom at its site's listed position, with a row for each direction of the field. An element's sites are numbered in the structure's order.", "The listed frequencies are harmonic, at Γ and transverse, with each degenerate set given once. Stability away from Γ wasn't calculated.", "The static permittivity is for a cell that keeps its shape, so it leaves out any part from a piezoelectric strain.", "The values leave out spin–orbit coupling.", "The remaining notes are on the crystal's structure and ground state.", "The gap of an oxide of Zn, Cd, In or tetravalent Sn in r²SCAN is often half the real one."], "values": {"static_permittivity": 11.4, "electronic_permittivity": 4.01, "ionic_permittivity": 7.43, "refractive_index": 2.0, "principal_refractive_indices": [1.97, 2.02, 2.02], "birefringence": 0.05, "reflectance_below_the_gap": 0.112, "electronic_polarisability_Å3_per_formula_unit": 13.3, "static_permittivity_tensor": [[11.3, 0, 0], [0, 11.3, 0], [0, 0, 11.7]], "electronic_permittivity_tensor": [[4.08, 0, 0], [0, 4.08, 0], [0, 0, 3.88]], "born_charges_e": [{"site": "In1", "mean": 3.68, "tensor": [[3.58, 0, 0], [0, 3.67, 0.04], [0, 0.34, 3.79]]}, {"site": "In2", "mean": 3.43, "tensor": [[3.66, 0, 0], [0, 3.56, 0.03], [0, 0.42, 3.08]]}, {"site": "Te1", "mean": 5.09, "tensor": [[5.23, 0, 0], [0, 5.23, 0], [0, 0, 4.79]]}, {"site": "Te2", "mean": 5.05, "tensor": [[5.3, -0.2, 0], [0.2, 5.3, 0], [0, 0, 4.56]]}, {"site": "O1", "mean": -2.04, "tensor": [[-1.84, 0.1, -0.44], [0.07, -2.33, -0.49], [-0.41, -0.48, -1.96]]}, {"site": "O2", "mean": -2.02, "tensor": [[-2.26, -0.15, -0.26], [-0.26, -1.91, -0.65], [-0.3, -0.62, -1.9]]}, {"site": "O3", "mean": -2.03, "tensor": [[-1.84, 0.07, 0.49], [-0.02, -2.34, 0.48], [0.5, 0.5, -1.9]]}], "infrared_active_frequencies_cm-1": [101, 102, 112, 115, 132, 142, 148, 150, 174, 181, 199, 212, 213, 252, 265, 277, 306, 309, 309, 312, 334, 352, 423, 449, 457, 461, 472, 501, 531, 536, 564, 602, 620, 638, 653, 656, 677, 705, 720, 739], "permittivity_that_each_adds": [0.01, 0.01, 0.3, 0.07, 0.71, 0.17, 0.02, 0.72, 0.06, 0.3, 0.58, 0.12, 0.53, 0.06, 0.07, 0.27, 0.04, 0.16, 0.14, 0.3, 0.01, 0.11, 0.0, 0.19, 0.65, 0.44, 0.04, 0.36, 0.16, 0.02, 0.25, 0.04, 0.26, 0.0, 0.13, 0.07, 0.01, 0.01, 0.0, 0.03], "other_optical_frequencies_cm-1": [114, 124, 213, 266, 320, 372, 425, 544, 576, 617, 721, 769], "highest_polar_longitudinal_frequency_cm-1": 757}, "structure": {"cell": {"a": 8.923, "c": 4.845}, "sites": [["In", "3e", 0.3698, 0, 0], ["In", "3f", 0.7065, 0, 0.5], ["Te", "1a", 0, 0, 0], ["Te", "2d", "1/3", "2/3", 0.4913], ["O", "6g", 0.0864, 0.2059, 0.2194], ["O", "6g", 0.1285, 0.5887, 0.2677], ["O", "6g", 0.2206, 0.46, 0.7148]], "relaxed_in": "r²SCAN", "starting_structure": "a calculated one from the Materials Project"}, "ground_state": {"method": "r²SCAN", "program": "dft", "energy_above_hull_meV_per_atom": 0, "magnetic_order": "none"}, "notes_on_the_results": {"notes": ["Of the 7.43 that the ions add to the mean permittivity, 0.72 comes from the vibration at 150 cm⁻¹ (kinetic energy 55% In and 40% O), 0.71 from that at 132 cm⁻¹ (44% O, 37% In and 19% Te) and 0.65 from that at 457 cm⁻¹ (91% O). The lowest vibration that adds 0.1 or more is at 112 cm⁻¹ (67% In, 23% Te and 10% O), and adds 0.30. The polar vibrations' mean frequency, weighted by what each adds and taken over inverse squares, is 206 cm⁻¹.", "The lowest optical vibration's kinetic energy is 64% In, 22% Te and 14% O, and the highest one's 99% O.", "The remaining notes are on the crystal's structure and ground state.", "An estimate puts this formula's other structure higher. It rests on a stored DFT result in the DFT code's r²SCAN+rVV10, shifted by a fit to the scale of the DFT code's r²SCAN. Only the shift depends on a structure that a learned potential relaxed."]}, "run_times": {"this_property": ["r²SCAN DFPT Γ-point phonons, permittivity and Born charges with their ground state (27 atoms, 45 k-points, further k-points of its own for the field's response): 2.2 min on 16 vCPUs (AMD EPYC)."]}}